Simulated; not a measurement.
{"formula": "TaBS", "space_group": "P-3m1", "property": "optical response and colour of a metal", "method": {"name": "r²SCAN+rVV10", "program": "dft", "known_error": "In our tests on 21 metals, its reflectance near 633 nm missed the measured one by 4 percentage points in the median, but by 19 to 28 in copper, TiN and AuAl₂, and in an earlier test by 38 in VN."}, "notes": ["The spectrum is that of independent particles, without local fields or spin–orbit coupling. The free electrons' damping isn't calculated, but taken as 0.1 eV. The transitions between bands are smeared by 0.1 eV, and their lifetimes, which would smooth peaks and dips, are left out.", "A reflectance is a flat surface's at normal incidence, and the colour is that of its mirror reflection in daylight. They and ε are means over polarisations. The film is free-standing and has that mean ε, and the sunlight is AM1.5G. The sphere is far smaller than the wavelength, and a value for a range is a mean over photon energy. The dip is the lowest clear local minimum from 390 to 750 nm, and its place is only rough.", "Local fields would change ε most for light polarised perpendicular to its layers.", "The lowest plasmon is taken as the first energy at which ε₁ rises through zero with an ε₂ under 2, or under 5 if that zero is sharp. The strongest peak of energy loss can lie far higher. Over 8 eV ε₁ often grazes zero, so the plasmon can be many eV wide, and another zero could have counted. Its energy hasn't been tested against measurement."], "caution": "The crystal's structure or ground state is in some doubt; see the notes after the results.", "values": {"unscreened_plasma_energy_of_free_electrons_eV": 2.96, "least_unscreened_plasma_energy_over_polarisations_eV": 0.64, "polarisation_of_plasmon_and_onset": "across c", "lowest_plasmon_eV": 22.81, "interband_onset_eV": null, "reflectance_percent": {"450 nm": 41, "550 nm": 42, "633 nm": 40, "650 nm": 41}, "permittivity_at_633_nm": {"ε1": 8.6, "ε2": 8.8}, "dip_in_reflectance": {"wavelength_nm": 500, "reflectance_percent": 35}, "interband_ε2": {"0.5 eV": 27, "0.75 eV": 29, "1 eV": 22, "1.25 eV": 13, "1.5 eV": 6.6, "2 eV": 8.1, "3 eV": 12, "5 eV": 11}, "colour_CIELAB": {"L*": 69, "a*": 2, "b*": 0, "C*": 2}, "sunlight_absorbed_by_an_opaque_piece_percent": 55, "daylight_through_a_10_nm_film_percent": 39, "width_of_hyperbolic_range_eV": 0.0, "absorption_of_a_small_sphere_in_water_um2_per_um3": {"400 to 700 nm": 12, "700 to 1350 nm": 6.4}, "mean_interband_ε2_from_800_to_2500_nm": 20}, "structure": {"cell": {"a": 3.198, "c": 9.5}, "sites": [["Ta", "2c", 0, 0, 0.1651], ["B", "2d", "1/3", "2/3", 0.0012], ["S", "2d", "1/3", "2/3", 0.6639]], "relaxed_in": "r²SCAN+rVV10", "starting_structure": "a calculated one from the Alexandria database"}, "ground_state": {"method": "r²SCAN+rVV10", "program": "dft", "energy_above_hull_meV_per_atom": 17, "magnetic_order": "none"}, "notes_on_the_results": {"notes": ["The free electrons' plasma energy is 2.96 eV (3.6 across c and 0.6 along c). The plasmon is given for light polarised across c, where the crystal conducts best. That polarisation's ε₁ first rises through zero at 0.66 eV, but with an ε₂ of 45 that is too damped to count as a plasmon. The lowest zero that is sharp, or has little loss, is the plasmon at 22.81 eV.", "Up to 8 eV, the mean ε₂ of the transitions between bands has local peaks of 29 at 0.8 eV, 14 at 2.8 eV and 14 at 5.5 eV. For light polarised across c, the ε₂ of the transitions between bands is already over 1 at 0.3 eV, the lowest energy that is looked at, so no onset is given. A clear window, in which it stays under 1 just above the plasmon, is looked for only where the plasmon lies under 5 eV.", "Between 0.5 and 5 eV, a small sphere of it in water absorbs with its most prominent peak at 1.52 eV, where its cross-section for each volume is 12 μm² per μm³ and ε is −1.6 + 9.1i for the polarisation that absorbs most. By 5 eV that cross-section has risen further, to 31. The sphere's plasmon needs ε₁ near −3.5 and a small ε₂.", "From 0.77 eV to 1.56 eV, ε₁ is negative for one polarisation and positive for another, and that is the widest of several such stretches. But to count as hyperbolic it has to be larger in size than ε₂ in both, and no such range is 0.05 eV wide. Within that stretch it comes nearest at 1.36 eV, where ε is −7.9 + 13i across c and 17 + 1.9i along c.", "The remaining notes are on the crystal's structure and ground state.", "The crystal's relaxation began in space group C2/m with 6 atoms in the primitive cell, and ended within 0.03 Å of the higher symmetry of space group P-3m1.", "The crystal lies 17 meV per atom above another structure of this formula, one from our own calculations in space group R3m."]}, "run_times": {"this_property": ["r²SCAN+rVV10 single point with independent-particle optics (6 atoms, 784 k-points, 392-point k-mesh for the optics, 60 bands, k·p interpolation between the k-points): 40 s on 4 vCPUs (AMD EPYC)."]}}